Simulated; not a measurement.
{"formula": "LaYS3", "space_group": "P2_1/m", "property": "electric field gradients and quadrupole couplings", "method": {"name": "r²SCAN+rVV10", "program": "dft", "known_error": "In our tests on 74 crystals, 83 quadrupole couplings of various elements lay typically 10% from the measured ones, and within 25% four times in five, though small ones can be far off."}, "notes": ["The gradients are for atoms at rest. Vzz is the tensor's principal value of largest size. A coupling is the size of eQVzz/h, for the isotope's tabulated quadrupole moment Q (Stone, IAEA, INDC(NDS)-0833, 2021). A site's number counts its element's sites in the structure's order.", "The remaining notes are on the crystal's structure and ground state.", "A crystal with this formula and space group has been made, but this one began from another, predicted structure, and needn't have the same arrangement of atoms.", "The gap in r²SCAN+rVV10 is typically 20 to 30% too narrow, by our tests."], "caution": "Some of these results are doubtful; see the notes after them.", "structure": {"cell": {"a": 7.911, "b": 4.001, "c": 7.915, "beta": 94.98}, "sites": [["La", "2e", 0.2287, 0.25, 0.3745], ["Y", "2e", 0.3264, 0.25, 0.852], ["S", "2e", 0.0262, 0.25, 0.6842], ["S", "2e", 0.613, 0.25, 0.3726], ["S", "2e", 0.679, 0.25, 0.9078]], "relaxed_in": "r²SCAN+rVV10", "starting_structure": "a calculated one from the Alexandria database"}, "values": {"sites": {"La": {"Vzz_1e21_V_per_m2": 7.61, "asymmetry": 0.82, "Vzz_axis": "along c", "isotope": "139La", "quadrupole_coupling_size_MHz": 37.9, "highest_NQR_line_MHz": 7.54}, "Y": {"Vzz_1e21_V_per_m2": -3.74, "asymmetry": 0.83}, "S1": {"Vzz_1e21_V_per_m2": -1.7, "asymmetry": 0.27, "isotope": "33S", "quadrupole_coupling_size_MHz": 2.85, "highest_NQR_line_MHz": 1.44}, "S2": {"Vzz_1e21_V_per_m2": -2.71, "asymmetry": 0.19, "isotope": "33S", "quadrupole_coupling_size_MHz": 4.55, "highest_NQR_line_MHz": 2.29}, "S3": {"Vzz_1e21_V_per_m2": -1.78, "asymmetry": 0.24, "isotope": "33S", "quadrupole_coupling_size_MHz": 2.99, "highest_NQR_line_MHz": 1.51}}}, "ground_state": {"method": "r²SCAN+rVV10", "program": "dft", "energy_above_hull_meV_per_atom": 38, "magnetic_order": "none"}, "notes_on_the_results": {"notes": ["Where the asymmetry is near 1, Vzz's sign and axis say little.", "The remaining notes are on the crystal's structure and ground state.", "The crystal lies 38 meV per atom above another structure of this formula, one from the Materials Project in space group P2_1/m too but with its atoms arranged differently."]}, "run_times": {"this_property": ["r²SCAN+rVV10 single point with electric field gradients (10 atoms, 168 k-points): 8 s on 16 vCPUs (AMD EPYC)."]}}